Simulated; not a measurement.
{"material": "amorphous Si₇₅N₂₅ at 2.397 g/cm³", "family": "covalent amorphous films", "design": {"base": "Si", "second": "N", "second_percent": 25, "third": null, "third_percent": 0, "fourth": null, "fourth_percent": 0, "packing": 94}, "nominal_atomic_percent": {"N": 25.0, "Si": 75.0}, "method": "One cell of this glass, which learned potentials quenched from the melt and DFT then relaxed. One cell's values scatter about the glass's. Springs hindered gas molecules from forming while it was hot, and where there is Si they also hinder any O from bonding to C or H. The density is an input. So fast a quench leaves far more dangling bonds than a real film has, and the composition may really crystallise or unmix. VASP then calculated the cells in r²SCAN+rVV10 at one k-point, without spin. A cell counts as relaxed if no force is over 0.15 eV/Å. A learned potential proposes how the ions follow a strain or a field, and directions in which it slides are pinned. That can leave one cell's modulus a fifth too high. The moduli are Voigt's averages, an upper bound. Neighbours are counted within 0.4 Å of the sum of their covalent radii but not across four-membered rings, and their means are over the atoms other than hydrogen. The mean bond length averages each kind of bond's median, and leaves out bonds to hydrogen. The formation energy is from the elements' crystals and molecules, whose runs had their own cutoff and k-meshes, with no correction. The electrons' responses are plain r²SCAN's. The spectrum is of independent electrons on a finer mesh, with the empty bands raised by HSE06's shift. The index is at 633 nm, from ε∞ in a finite field, with that spectrum's dispersion. A defect's absorption can pull a cell's index below √ε∞.", "check_against_measurements": {"summary": "Against measurements on deposited films, at their measured densities, this method's mean error, and its root-mean-square error in a change, were: Young's modulus 15% high and 31% (9 cases, and 4 with no value); index 31% high and 76% (10 cases, and 7 with no value); dielectric constant κ 4% low and 23% (13 cases, and 1 with no value). Over amorphous materials of all sorts, they were 1% high and 2% for 50 bond lengths, and 1% high and 13% for 53 coordination numbers. The index did no better than predicting no change. No formation energy or thermal conductivity was compared.", "properties": {"Young's modulus": {"bar": "missed, with an error in a change of 31%, against a bar of 22% and 143% for predicting no change", "least_change_taken_as_resolved": "37%"}, "dielectric constant κ": {"bar": "missed, with an error in a change of 23%, against a bar of 15% and 40% for predicting no change", "least_change_taken_as_resolved": "27%"}, "mean bond length": {"bar": "missed, with an error in a change of 2.7% among films, against a bar of 2% and 22% for predicting no change", "least_change_taken_as_resolved": "4%"}, "mean coordination number": {"bar": "missed, with an error in a change of 13% (15% among films), against a bar of 10% and 69% for predicting no change", "least_change_taken_as_resolved": "17%"}}, "failed": {"refractive index": "an error in a change of 76%, against a bar of 3.5% and 18% for predicting no change"}}, "atoms_in_the_cell": {"N": 24, "Si": 73}, "density_g_per_cm3": 2.397, "youngs_modulus_gpa": 134.172, "mean_coordination": 3.711, "mean_bond_length_angstrom": 2.139, "formation_energy_ev_per_atom": -0.184, "pressure_gpa": -3.786, "bulk_modulus_gpa": 76.972, "shear_modulus_gpa": 55.467, "hse06_gap_between_levels_at_gamma_ev": 0.117, "failures": ["It gave no response to a field. Its gap in r²SCAN is under 0.25 eV, which is too narrow for a finite field."], "structure_from_the_learned_potential": {"cubic_cell_side_angstrom": 11.824, "positions_angstrom": {"N": [[8.43, 9.552, 7.3], [11.695, 9.799, 2.781], [7.332, 6.939, 6.261], [8.052, 1.428, 6.442], [9.999, 9.24, 5.01], [0.505, 5.785, 10.629], [10.273, 11.527, 6.617], [4.517, 6.941, 6.689], [1.999, 6.406, 5.488], [7.605, 9.869, 9.932], [3.824, 4.301, 6.316], [8.499, 9.01, 2.601], [11.16, 6.386, 6.409], [7.193, 9.453, 4.856], [11.278, 9.012, 7.64], [1.03, 6.571, 8.149], [8.909, 11.685, 4.032], [0.97, 3.947, 6.574], [8.898, 0.467, 8.951], [10.706, 1.955, 5.167], [11.089, 2.195, 7.975], [11.68, 11.415, 8.961], [6.26, 11.638, 8.291], [5.985, 9.024, 7.439]], "Si": [[9.812, 7.499, 11.712], [5.315, 0.191, 11.603], [1.857, 5.977, 9.544], [5.542, 9.169, 4.298], [11.768, 1.726, 3.751], [6.812, 2.346, 5.532], [10.935, 4.879, 10.11], [7.041, 8.515, 10.932], [1.631, 0.743, 0.93], [2.712, 9.886, 9.673], [1.659, 8.04, 4.85], [9.446, 6.566, 9.506], [2.371, 9.83, 6.298], [8.51, 9.283, 0.871], [7.774, 7.398, 2.898], [11.224, 7.282, 7.907], [3.155, 7.742, 10.654], [2.953, 8.557, 2.875], [0.018, 2.858, 9.505], [4.716, 11.805, 9.255], [1.597, 10.545, 11.628], [11.28, 8.53, 3.996], [7.946, 0.735, 2.753], [6.972, 6.447, 9.574], [2.562, 3.098, 6.417], [9.439, 0.737, 5.5], [10.199, 5.302, 5.46], [3.694, 3.938, 11.629], [8.119, 6.137, 4.931], [6.07, 6.267, 7.26], [8.787, 11.199, 10.365], [7.266, 4.224, 0.956], [2.677, 5.125, 1.663], [4.281, 5.766, 3.286], [10.032, 9.802, 6.686], [5.769, 4.118, 2.798], [10.683, 6.154, 3.24], [2.54, 11.395, 4.508], [1.129, 9.301, 1.678], [5.931, 2.883, 8.845], [6.03, 4.444, 10.712], [10.496, 0.539, 8.13], [4.546, 8.701, 6.475], [0.675, 11.426, 3.079], [4.458, 10.894, 3.285], [5.401, 7.625, 2.493], [8.868, 5.99, 1.463], [0.294, 4.854, 1.923], [0.077, 6.501, 0.314], [5.525, 3.989, 6.831], [2.335, 1.936, 4.381], [2.366, 3.618, 9.692], [8.667, 9.933, 4.067], [3.651, 5.891, 5.591], [7.669, 3.958, 4.121], [10.977, 2.784, 1.752], [3.684, 2.05, 8.45], [7.465, 1.083, 8.095], [4.068, 10.426, 0.96], [11.202, 11.155, 10.674], [2.197, 7.295, 0.928], [11.177, 3.13, 6.426], [0.92, 5.72, 6.631], [4.274, 2.318, 2.939], [11.542, 1.566, 11.574], [0.794, 10.087, 8.192], [7.321, 8.649, 6.36], [4.993, 8.383, 0.232], [7.666, 11.566, 0.577], [7.05, 10.086, 8.31], [5.855, 0.926, 3.838], [8.708, 2.898, 2.262], [3.808, 1.775, 0.737]]}}, "structure_relaxed_by_dft": {"cubic_cell_side_angstrom": 11.824, "positions_angstrom": {"N": [[8.414, 9.573, 7.289], [11.563, 9.794, 2.763], [7.304, 6.943, 6.235], [8.067, 1.442, 6.449], [9.962, 9.243, 5.022], [0.505, 5.816, 10.646], [10.266, 11.541, 6.604], [4.516, 6.941, 6.693], [2.011, 6.433, 5.456], [7.615, 9.888, 9.925], [3.837, 4.315, 6.295], [8.461, 9.005, 2.598], [11.165, 6.377, 6.417], [7.161, 9.431, 4.84], [11.267, 9.013, 7.63], [1.041, 6.586, 8.143], [8.894, 11.687, 4.031], [0.991, 3.961, 6.536], [8.911, 0.484, 8.942], [10.726, 1.963, 5.144], [11.12, 2.22, 7.959], [11.694, 11.43, 8.914], [6.267, 11.66, 8.299], [5.981, 9.033, 7.444]], "Si": [[9.834, 7.518, 11.729], [5.329, 0.141, 11.644], [1.838, 5.978, 9.546], [5.5, 9.136, 4.289], [11.765, 1.705, 3.703], [6.841, 2.367, 5.542], [10.879, 4.84, 10.327], [7.018, 8.552, 10.935], [1.719, 0.536, 0.94], [2.654, 9.824, 9.704], [1.644, 8.065, 4.808], [9.472, 6.558, 9.536], [2.365, 9.847, 6.281], [8.488, 9.271, 0.87], [7.774, 7.367, 2.895], [11.218, 7.277, 7.911], [3.167, 7.694, 10.667], [2.829, 8.679, 2.764], [0.024, 2.887, 9.515], [4.727, 0.023, 9.277], [1.342, 10.401, 11.553], [11.232, 8.521, 4.016], [7.95, 0.744, 2.748], [6.974, 6.479, 9.576], [2.585, 3.102, 6.391], [9.446, 0.751, 5.483], [10.181, 5.294, 5.5], [3.698, 3.905, 11.636], [8.129, 6.138, 4.93], [6.063, 6.271, 7.27], [8.79, 11.223, 10.357], [7.293, 4.225, 0.956], [2.729, 5.075, 1.696], [4.323, 5.765, 3.294], [10.015, 9.818, 6.685], [5.784, 4.108, 2.79], [10.671, 6.1, 3.265], [2.525, 11.387, 4.484], [0.893, 9.134, 1.609], [5.976, 2.913, 8.845], [6.057, 4.451, 10.719], [10.507, 0.567, 8.103], [4.544, 8.7, 6.493], [0.639, 11.361, 3.084], [4.533, 10.953, 3.392], [5.441, 7.594, 2.501], [8.934, 5.98, 1.46], [0.339, 4.89, 1.93], [0.123, 6.562, 0.34], [5.533, 3.992, 6.808], [2.333, 1.922, 4.35], [2.364, 3.634, 9.689], [8.634, 9.928, 4.064], [3.666, 5.905, 5.57], [7.676, 3.953, 4.107], [11.014, 2.824, 1.714], [3.714, 2.103, 8.464], [7.482, 1.109, 8.103], [4.138, 10.432, 1.114], [11.164, 11.214, 10.612], [2.316, 7.237, 0.983], [11.189, 3.151, 6.41], [0.94, 5.743, 6.616], [4.298, 2.306, 2.932], [11.645, 1.569, 11.588], [0.787, 10.078, 8.167], [7.31, 8.654, 6.349], [4.99, 8.415, 0.274], [7.671, 11.581, 0.565], [7.052, 10.097, 8.3], [5.891, 0.958, 3.877], [8.739, 2.89, 2.247], [3.833, 1.73, 0.742]]}}, "run_times": ["melt and quenches on learned NEPs in LAMMPS, and an anneal on PET-MAD-S 1.6, 6 runs (97 to 103 atoms): 2,061 to 5,169 s each on 4 vCPUs (AMD EPYC, Intel Xeon).", "r²SCAN+rVV10 relaxation in VASP, 6 runs (97 to 103 atoms): 418 to 1,431 s each on 16 vCPUs (AMD EPYC, Intel Xeon).", "r²SCAN response to a field in VASP, with no result: 106 s on 16 vCPUs (AMD EPYC).", "r²SCAN+rVV10 elastic constants in VASP, 6 runs (97 to 103 atoms): 1,075 to 1,400 s each on 16 vCPUs (AMD EPYC, Intel Xeon).", "HSE06 levels in VASP, 4 runs (97 to 103 atoms): 128 to 620 s each on 16 vCPUs (AMD EPYC).", "r²SCAN optical spectrum in VASP, 4 runs (97 to 103 atoms): 517 to 1,331 s each on 16 vCPUs (AMD EPYC).", "r²SCAN response to a field in VASP, 3 runs (97 to 103 atoms): 1,169 to 2,770 s each on 16 vCPUs (AMD EPYC, Intel Xeon).", "r²SCAN response to a field in VASP (again, by damped steps, as the Born charges had missed their sum rule) (103 atoms): 11,122 s on 16 vCPUs (AMD EPYC).", "r²SCAN+rVV10 force constants in VASP, 3 runs (97 to 103 atoms): 578 to 964 s each on 16 vCPUs (AMD EPYC)."]}